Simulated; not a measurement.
{"formula": "SiC", "space_group": "P6_3mc", "property": "electric field gradients and quadrupole couplings", "method": {"name": "r²SCAN", "program": "dft", "known_error": "In our tests on 74 crystals, 83 quadrupole couplings of various elements lay typically 10% from the measured ones, and within 25% four times in five, though small ones can be far off."}, "notes": ["The gradients are for atoms at rest. Vzz is the tensor's principal value of largest size. A site's number counts its element's sites in the structure's order.", "The remaining notes are on the crystal's structure and ground state.", "The gap in r²SCAN is typically 20 to 30% too narrow, by our tests."], "caution": "The crystal's structure or ground state is in some doubt; see the notes after the results.", "values": {"sites": {"Si1": {"Vzz_1e21_V_per_m2": 0.116, "asymmetry": 0.0}, "Si2": {"Vzz_1e21_V_per_m2": 0.156, "asymmetry": 0.0}, "Si3": {"Vzz_1e21_V_per_m2": 0.22, "asymmetry": 0.0}, "Si4": {"Vzz_1e21_V_per_m2": -0.099, "asymmetry": 0.0}, "C1": {"Vzz_1e21_V_per_m2": 0.009, "asymmetry": 0.0, "Vzz_axis": "along c (towards a neighbouring Si)"}, "C2": {"Vzz_1e21_V_per_m2": 0.04, "asymmetry": 0.0, "Vzz_axis": "along c (towards a neighbouring Si)"}, "C3": {"Vzz_1e21_V_per_m2": 0.009, "asymmetry": 0.0, "Vzz_axis": "along c (towards a neighbouring Si)"}, "C4": {"Vzz_1e21_V_per_m2": 0.2, "asymmetry": 0.0, "Vzz_axis": "along c (towards a neighbouring Si)"}}}, "structure": {"cell": {"a": 3.079, "c": 20.137}, "sites": [["Si", "2a", 0, 0, 0], ["Si", "2b", "1/3", "2/3", 0.1249], ["Si", "2b", "1/3", "2/3", 0.3751], ["Si", "2b", "1/3", "2/3", 0.75], ["C", "2a", 0, 0, 0.0938], ["C", "2b", "1/3", "2/3", 0.2186], ["C", "2b", "1/3", "2/3", 0.4688], ["C", "2b", "1/3", "2/3", 0.844]], "relaxed_in": "r²SCAN", "starting_structure": "a measured one from the Crystallography Open Database"}, "ground_state": {"method": "r²SCAN", "program": "dft", "energy_above_hull_meV_per_atom": 0, "magnetic_order": "none"}, "notes_on_the_results": {"notes": ["By Löwdin's projections, C2's p orbital along the axis of Vzz holds 1.28 electrons, and the two across it 1.28 each on average; C3's p orbital along the axis of Vzz holds 1.28 electrons, and the two across it 1.28 each on average; C4's p orbital along the axis of Vzz holds 1.27 electrons, and the two across it 1.29 each on average. These counts move charge from anions to cations, so they compare only between sites with like neighbours, and to about 0.03 electron. In our tests an imbalance of under 0.2 electron followed the gradient poorly.", "The remaining notes are on the crystal's structure and ground state.", "One structure of this formula that might lie lower, SiC (a second form in space group R3m, with 98 atoms in its primitive cell), went uncalculated, so the energy above the hull may be too low."]}, "run_times": {"this_property": ["r²SCAN single point with electric field gradients (16 atoms, 288 k-points): 7 s on 4 vCPUs (AMD EPYC).", "r²SCAN single point (16 atoms, 288 k-points): 14 s on 4 vCPUs (AMD EPYC).", "Together these used 84 vCPU-seconds."]}}